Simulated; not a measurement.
{"formula": "Zr3Pt12Ga", "space_group": "P4/mmm", "property": "electric field gradients and quadrupole couplings", "method": {"name": "r²SCAN", "program": "dft", "known_error": "These runs use's own PAW data, which differ from the ground state's."}, "notes": ["The gradients are for atoms at rest. Vzz is the tensor's principal value of largest size. A coupling is the size of eQVzz/h, for the isotope's tabulated quadrupole moment Q (Stone, IAEA, INDC(NDS)-0833, 2021). A site's number counts its element's sites in the structure's order.", "Spin–orbit coupling is left out, which can move the gradients at and beside Pt. In our tests it moved some heavy elements' by next to nothing, and Bi's in Bi₂Se₃ by over half."], "caution": "Some of these results are doubtful; see the notes after them.", "values": {"sites": {"Zr1": {"Vzz_1e21_V_per_m2": -0.37, "asymmetry": 0.0, "isotope": "91Zr", "quadrupole_coupling_size_MHz": 1.56, "highest_NQR_line_MHz": 0.469}, "Zr2": {"Vzz_1e21_V_per_m2": 0.32, "asymmetry": 0.0, "isotope": "91Zr", "quadrupole_coupling_size_MHz": 1.36, "highest_NQR_line_MHz": 0.409}, "Pt1": {"Vzz_1e21_V_per_m2": -10.7, "asymmetry": 0.0, "Vzz_axis": "along c"}, "Pt2": {"Vzz_1e21_V_per_m2": -14.1, "asymmetry": 0.0, "Vzz_axis": "along c"}, "Pt3": {"Vzz_1e21_V_per_m2": -8.47, "asymmetry": 0.0, "Vzz_axis": "along c"}, "Pt4": {"Vzz_1e21_V_per_m2": -8.59, "asymmetry": 0.07, "Vzz_axis": "at right angles to c"}, "Pt5": {"Vzz_1e21_V_per_m2": -12.0, "asymmetry": 0.1, "Vzz_axis": "at right angles to c"}, "Ga": {"Vzz_1e21_V_per_m2": 0.02}}}, "structure": {"cell": {"a": 4.003, "c": 15.914}, "sites": [["Zr", "1a", 0, 0, 0], ["Zr", "2g", 0, 0, 0.2555], ["Pt", "1c", 0.5, 0.5, 0], ["Pt", "1d", 0.5, 0.5, 0.5], ["Pt", "2h", 0.5, 0.5, 0.2528], ["Pt", "4i", 0, 0.5, 0.1265], ["Pt", "4i", 0, 0.5, 0.3785], ["Ga", "1b", 0, 0, 0.5]], "relaxed_in": "r²SCAN", "starting_structure": "a guess, made by putting other elements into a known structure and scaling its cell"}, "ground_state": {"method": "r²SCAN", "program": "dft", "energy_above_hull_meV_per_atom": 1, "magnetic_order": "none"}, "notes_on_the_results": {"notes": ["By Löwdin's projections in the DFT code, Pt1's d orbitals hold 8.98 electrons, and dxy + dx²−y² − (dxz + dyz)/2 − dz² is −0.01, with z along the axis of Vzz; Pt2's d orbitals hold 9.01 electrons, and dxy + dx²−y² − (dxz + dyz)/2 − dz² is +0.04, with z along the axis of Vzz; Pt5's d orbitals hold 8.99 electrons, and dxy + dx²−y² − (dxz + dyz)/2 − dz² is +0.01, with z along the axis of Vzz. These counts move charge from anions to cations, so they compare only between sites with like neighbours, and to about 0.03 electron. A positive imbalance makes Vzz more positive, but uneven p orbitals, which aren't counted, often outweigh it.", "The gradient at Pt1, Pt2, Pt3, Pt4 and Pt5 is what is left of large parts that cancel.", "At Zr1, Zr2 and Ga, a coarser mesh of k-points may change the gradient by up to a quarter, or by 0.04 × 10²¹ V/m² where it is small.", "We haven't compared a gradient at Pt1, Pt2, Pt3, Pt4 and Pt5 with measurement, so the known error doesn't cover it.", "At Ga the asymmetry comes out as 0.00, and 69Ga's coupling and highest NQR line as 0.076 and 0.038 MHz. Only Vzz is given as a value, and it shows only that the gradient is near zero, since in a metal so small a one may be mostly the k-mesh's noise."]}, "run_times": {"this_property": ["r²SCAN single point with electric field gradients (16 atoms, 726 k-points): 68 s on 4 vCPUs (Intel Xeon).", "r²SCAN single point with electric field gradients on a coarser k-mesh as a check (16 atoms, 324 k-points): 22 s on 4 vCPUs (Intel Xeon).", "r²SCAN single point (16 atoms, 864 k-points): 31 s on 16 vCPUs (Intel Xeon).", "Together these used 14 vCPU-minutes."]}}